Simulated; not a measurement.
{"material": "amorphous Sc₀.₈Al₀.₂O₁.₂₉N₀.₁₄ on GaN", "family": "amorphous insulators on GaN and silicon carbide", "design": {"channel": "GaN", "host": "Sc", "guest": "Al", "share": 0.2, "nitrogen": 0.1}, "what": "one periodic stack of amorphous Sc₀.₈Al₀.₂O₁.₂₉N₀.₁₄ and GaN(0001), with two interfaces", "formula": "Al10Ga120Sc40H18N128O72", "method": "Quenched from the melt with the learned potential PET-MAD, and partly relaxed in r²SCAN with the channel's inner planes held. The barriers use this stack's line-up, HSE06 edges for the channel, and dielectric-dependent PBE0 edges for the vibrating glass. The channel is two mirrored halves, whose backs are capped with hydrogen and face each other across a gap.", "check_against_measurements": {"summary": "Barriers for holes were compared with 18 photoemission values from three groups, mostly of simple oxides on GaN. A change of insulator within one group's values was 0.63 eV off, against 1.03 eV for predicting no change, but among the metal oxides alone it was hardly better than predicting no change. Barriers for electrons failed the same check (1.6 eV off, no better than no change), and oxynitrides, the interface's own dipole and the other properties are unchecked.", "properties": {"barrier for holes": {"bar": "missed, with an error in a change of 0.63 eV, where 0.5 was allowed and predicting no change gives 1.03", "least_change_taken_as_resolved": "0.65 eV"}}, "failed": {"barrier for electrons": "an error in a change of 1.63 eV, against a bar of 0.50 and 1.60 for predicting no change"}}, "known_limit": "Against 12 measured cases on GaN and SiC, ten of this method's conduction edges were within about 0.8 eV, as often high as low. MgO's was about 3 eV too low, and that of an oxide of Al and Ti 1.5 eV too high. So a change in the barrier for electrons between insulators was no better than predicting none.", "caveats": ["By our own rule, a cell is partly crystallised if its cations' strongest Bragg peak is over half a perfect crystal's. Glassy ones have 0.15 to 0.4 of it, and some lie between.", "The hybrid's gaps of these glasses can miss those of real films by about 2 eV either way. Silica's is 9.9 eV against a measured 8.9 (Afanas'ev and Stesmans, 2000), and MgO's barriers on GaN are 2.3 eV for holes and 0.1 for electrons, against a measured 1.2 and 2.8 (Supardan and colleagues, 2019)."], "quench_ps": 13.8, "partly_crystallised": false, "strongest_bragg_peak_of_the_cations": 0.456, "barriers_ev": {"electrons": 1.984, "holes": 0.05}, "r2scan_gap_at_one_k_point_ev": 1.671, "largest_force_left_ev_angstrom": 0.128, "structure_from_learned_potential": {"lattice_angstrom": [[9.567, 5.524, 0.0], [-9.567, 5.524, 0.0], [0.0, 0.0, 46.258]], "sites_fractional": [["Ga", 0.9936, 0.4986, 0.605], ["Ga", 0.165, 0.8336, 0.6047], ["Ga", 0.9993, 0.0007, 0.6058], ["Ga", 0.1666, 0.3338, 0.6044], ["Ga", 0.3342, 0.6697, 0.6066], ["Ga", 0.3362, 0.1687, 0.6052], ["Ga", 0.5021, 0.5028, 0.6056], ["Ga", 0.6658, 0.8343, 0.6074], ["Ga", 0.4996, 0.0026, 0.6066], ["Ga", 0.6664, 0.333, 0.6085], ["Ga", 0.8343, 0.6654, 0.6078], ["Ga", 0.8307, 0.1692, 0.6064], ["N", 0.1653, 0.6655, 0.5928], ["N", 0.333, 0.0001, 0.5923], ["N", 0.1674, 0.1667, 0.5922], ["N", 0.3341, 0.503, 0.5926], ["N", 0.5001, 0.8353, 0.5931], ["N", 0.5014, 0.3356, 0.5924], ["N", 0.6685, 0.67, 0.593], ["N", 0.8319, 0.0018, 0.5934], ["N", 0.6652, 0.1663, 0.5924], ["N", 0.8295, 0.4988, 0.5918], ["N", 0.9987, 0.8342, 0.5922], ["N", 0.9985, 0.333, 0.5923], ["Ga", 0.1666, 0.6662, 0.5503], ["Ga", 0.3337, 0.0001, 0.5501], ["Ga", 0.1668, 0.1662, 0.55], ["Ga", 0.3339, 0.5008, 0.5502], ["Ga", 0.5004, 0.8338, 0.5507], ["Ga", 0.501, 0.3339, 0.5504], ["Ga", 0.6676, 0.6674, 0.5507], ["Ga", 0.8329, 0.0002, 0.5507], ["Ga", 0.6665, 0.1672, 0.5505], ["Ga", 0.8321, 0.4997, 0.5503], ["Ga", 0.9992, 0.8328, 0.5503], ["Ga", 0.9993, 0.333, 0.5501], ["N", 0.0, 0.5, 0.5366], ["N", 0.1667, 0.8333, 0.5366], ["N", 0.0, 0.0, 0.5366], ["N", 0.1667, 0.3333, 0.5366], ["N", 0.3333, 0.6667, 0.5366], ["N", 0.3333, 0.1667, 0.5366], ["N", 0.5, 0.5, 0.5366], ["N", 0.6667, 0.8333, 0.5366], ["N", 0.5, 0.0, 0.5366], ["N", 0.6667, 0.3333, 0.5366], ["N", 0.8333, 0.6667, 0.5366], ["N", 0.8333, 0.1667, 0.5366], ["Ga", 0.0, 0.5, 0.4943], ["Ga", 0.1667, 0.8333, 0.4943], ["Ga", 0.0, 0.0, 0.4943], ["Ga", 0.1667, 0.3333, 0.4943], ["Ga", 0.3333, 0.6667, 0.4943], ["Ga", 0.3333, 0.1667, 0.4943], ["Ga", 0.5, 0.5, 0.4943], ["Ga", 0.6667, 0.8333, 0.4943], ["Ga", 0.5, 0.0, 0.4943], ["Ga", 0.6667, 0.3333, 0.4943], ["Ga", 0.8333, 0.6667, 0.4943], ["Ga", 0.8333, 0.1667, 0.4943], ["N", 0.1667, 0.6667, 0.4804], ["N", 0.3333, 1.0, 0.4804], ["N", 0.1667, 0.1667, 0.4804], ["N", 0.3333, 0.5, 0.4804], ["N", 0.5, 0.8333, 0.4804], ["N", 0.5, 0.3333, 0.4804], ["N", 0.6667, 0.6667, 0.4804], ["N", 0.8333, 1.0, 0.4804], ["N", 0.6667, 0.1667, 0.4804], ["N", 0.8333, 0.5, 0.4804], ["N", 0.0, 0.8333, 0.4804], ["N", 1.0, 0.3333, 0.4804], ["Ga", 0.1667, 0.6667, 0.4381], ["Ga", 0.3333, 1.0, 0.4381], ["Ga", 0.1667, 0.1667, 0.4381], ["Ga", 0.3333, 0.5, 0.4381], ["Ga", 0.5, 0.8333, 0.4381], ["Ga", 0.5, 0.3333, 0.4381], ["Ga", 0.6667, 0.6667, 0.4381], ["Ga", 0.8333, 1.0, 0.4381], ["Ga", 0.6667, 0.1667, 0.4381], ["Ga", 0.8333, 0.5, 0.4381], ["Ga", 0.0, 0.8333, 0.4381], ["Ga", 1.0, 0.3333, 0.4381], ["N", 0.0, 0.5, 0.4243], ["N", 0.1667, 0.8333, 0.4243], ["N", 0.0, 0.0, 0.4243], ["N", 0.1667, 0.3333, 0.4243], ["N", 0.3333, 0.6667, 0.4243], ["N", 0.3333, 0.1667, 0.4243], ["N", 0.5, 0.5, 0.4243], ["N", 0.6667, 0.8333, 0.4243], ["N", 0.5, 0.0, 0.4243], ["N", 0.6667, 0.3333, 0.4243], ["N", 0.8333, 0.6667, 0.4243], ["N", 0.8333, 0.1667, 0.4243], ["Ga", 0.0, 0.5, 0.382], ["Ga", 0.1667, 0.8333, 0.382], ["Ga", 0.0, 0.0, 0.382], ["Ga", 0.1667, 0.3333, 0.382], ["Ga", 0.3333, 0.6667, 0.382], ["Ga", 0.3333, 0.1667, 0.382], ["Ga", 0.5, 0.5, 0.382], ["Ga", 0.6667, 0.8333, 0.382], ["Ga", 0.5, 0.0, 0.382], ["Ga", 0.6667, 0.3333, 0.382], ["Ga", 0.8333, 0.6667, 0.382], ["Ga", 0.8333, 0.1667, 0.382], ["N", 0.1667, 0.6667, 0.3681], ["N", 0.3333, 1.0, 0.3681], ["N", 0.1667, 0.1667, 0.3681], ["N", 0.3333, 0.5, 0.3681], ["N", 0.5, 0.8333, 0.3681], ["N", 0.5, 0.3333, 0.3681], ["N", 0.6667, 0.6667, 0.3681], ["N", 0.8333, 1.0, 0.3681], ["N", 0.6667, 0.1667, 0.3681], ["N", 0.8333, 0.5, 0.3681], ["N", 0.0, 0.8333, 0.3681], ["N", 1.0, 0.3333, 0.3681], ["H", 0.3333, 1.0, 0.3461], ["H", 0.1667, 0.1667, 0.3461], ["H", 0.3333, 0.5, 0.3461], ["H", 0.5, 0.8333, 0.3461], ["H", 0.6667, 0.6667, 0.3461], ["H", 0.6667, 0.1667, 0.3461], ["H", 0.8333, 0.5, 0.3461], ["H", 0.0, 0.8333, 0.3461], ["H", 1.0, 0.3333, 0.3461], ["Ga", 0.0006, 0.498, 0.0013], ["Ga", 0.1851, 0.8383, 0.9938], ["Ga", 0.0064, 0.0009, 0.0072], ["Ga", 0.1727, 0.334, 0.0006], ["Ga", 0.3316, 0.6604, 0.0005], ["Ga", 0.3373, 0.1663, 0.9989], ["Ga", 0.509, 0.5061, 0.9983], ["Ga", 0.6659, 0.8327, 0.0073], ["Ga", 0.5075, 0.9998, 0.997], ["Ga", 0.6655, 0.3322, 0.9981], ["Ga", 0.8452, 0.6672, 0.0001], ["Ga", 0.8357, 0.1707, 0.9972], ["N", 0.1669, 0.6692, 0.0135], ["N", 0.3409, 0.0011, 0.0124], ["N", 0.1716, 0.1664, 0.0148], ["N", 0.3409, 0.4992, 0.0141], ["N", 0.5, 0.8313, 0.015], ["N", 0.5009, 0.3355, 0.0131], ["N", 0.6774, 0.671, 0.0137], ["N", 0.8367, 0.0025, 0.0123], ["N", 0.6711, 0.1673, 0.0129], ["N", 0.8315, 0.4964, 0.014], ["N", 0.0132, 0.8365, 0.0126], ["N", 0.0014, 0.3304, 0.014], ["Ga", 0.1665, 0.6679, 0.0556], ["Ga", 0.3338, 0.9994, 0.0548], ["Ga", 0.17, 0.1689, 0.0571], ["Ga", 0.3348, 0.5003, 0.056], ["Ga", 0.4976, 0.8335, 0.057], ["Ga", 0.5004, 0.3335, 0.0554], ["Ga", 0.6672, 0.6647, 0.0567], ["Ga", 0.8339, 0.0025, 0.0573], ["Ga", 0.6667, 0.1668, 0.0551], ["Ga", 0.8324, 0.4981, 0.056], ["Ga", 0.0027, 0.8316, 0.0561], ["Ga", 0.9999, 0.3329, 0.0559], ["N", 0.0, 0.5, 0.07], ["N", 0.1667, 0.8333, 0.07], ["N", 0.0, 0.0, 0.07], ["N", 0.1667, 0.3333, 0.07], ["N", 0.3333, 0.6667, 0.07], ["N", 0.3333, 0.1667, 0.07], ["N", 0.5, 0.5, 0.07], ["N", 0.6667, 0.8333, 0.07], ["N", 0.5, 0.0, 0.07], ["N", 0.6667, 0.3333, 0.07], ["N", 0.8333, 0.6667, 0.07], ["N", 0.8333, 0.1667, 0.07], ["Ga", 0.0, 0.5, 0.1123], ["Ga", 0.1667, 0.8333, 0.1123], ["Ga", 0.0, 0.0, 0.1123], ["Ga", 0.1667, 0.3333, 0.1123], ["Ga", 0.3333, 0.6667, 0.1123], ["Ga", 0.3333, 0.1667, 0.1123], ["Ga", 0.5, 0.5, 0.1123], ["Ga", 0.6667, 0.8333, 0.1123], ["Ga", 0.5, 0.0, 0.1123], ["Ga", 0.6667, 0.3333, 0.1123], ["Ga", 0.8333, 0.6667, 0.1123], ["Ga", 0.8333, 0.1667, 0.1123], ["N", 0.1667, 0.6667, 0.1261], ["N", 0.3333, 1.0, 0.1261], ["N", 0.1667, 0.1667, 0.1261], ["N", 0.3333, 0.5, 0.1261], ["N", 0.5, 0.8333, 0.1261], ["N", 0.5, 0.3333, 0.1261], ["N", 0.6667, 0.6667, 0.1261], ["N", 0.8333, 1.0, 0.1261], ["N", 0.6667, 0.1667, 0.1261], ["N", 0.8333, 0.5, 0.1261], ["N", 0.0, 0.8333, 0.1261], ["N", 1.0, 0.3333, 0.1261], ["Ga", 0.1667, 0.6667, 0.1684], ["Ga", 0.3333, 1.0, 0.1684], ["Ga", 0.1667, 0.1667, 0.1684], ["Ga", 0.3333, 0.5, 0.1684], ["Ga", 0.5, 0.8333, 0.1684], ["Ga", 0.5, 0.3333, 0.1684], ["Ga", 0.6667, 0.6667, 0.1684], ["Ga", 0.8333, 1.0, 0.1684], ["Ga", 0.6667, 0.1667, 0.1684], ["Ga", 0.8333, 0.5, 0.1684], ["Ga", 0.0, 0.8333, 0.1684], ["Ga", 1.0, 0.3333, 0.1684], ["N", 0.0, 0.5, 0.1823], ["N", 0.1667, 0.8333, 0.1823], ["N", 0.0, 0.0, 0.1823], ["N", 0.1667, 0.3333, 0.1823], ["N", 0.3333, 0.6667, 0.1823], ["N", 0.3333, 0.1667, 0.1823], ["N", 0.5, 0.5, 0.1823], ["N", 0.6667, 0.8333, 0.1823], ["N", 0.5, 0.0, 0.1823], ["N", 0.6667, 0.3333, 0.1823], ["N", 0.8333, 0.6667, 0.1823], ["N", 0.8333, 0.1667, 0.1823], ["Ga", 0.0, 0.5, 0.2246], ["Ga", 0.1667, 0.8333, 0.2246], ["Ga", 0.0, 0.0, 0.2246], ["Ga", 0.1667, 0.3333, 0.2246], ["Ga", 0.3333, 0.6667, 0.2246], ["Ga", 0.3333, 0.1667, 0.2246], ["Ga", 0.5, 0.5, 0.2246], ["Ga", 0.6667, 0.8333, 0.2246], ["Ga", 0.5, 0.0, 0.2246], ["Ga", 0.6667, 0.3333, 0.2246], ["Ga", 0.8333, 0.6667, 0.2246], ["Ga", 0.8333, 0.1667, 0.2246], ["N", 0.1667, 0.6667, 0.2384], ["N", 0.3333, 1.0, 0.2384], ["N", 0.1667, 0.1667, 0.2384], ["N", 0.3333, 0.5, 0.2384], ["N", 0.5, 0.8333, 0.2384], ["N", 0.5, 0.3333, 0.2384], ["N", 0.6667, 0.6667, 0.2384], ["N", 0.8333, 1.0, 0.2384], ["N", 0.6667, 0.1667, 0.2384], ["N", 0.8333, 0.5, 0.2384], ["N", 0.0, 0.8333, 0.2384], ["N", 1.0, 0.3333, 0.2384], ["H", 0.3333, 1.0, 0.2605], ["H", 0.1667, 0.1667, 0.2605], ["H", 0.3333, 0.5, 0.2605], ["H", 0.5, 0.8333, 0.2605], ["H", 0.6667, 0.6667, 0.2605], ["H", 0.6667, 0.1667, 0.2605], ["H", 0.8333, 0.5, 0.2605], ["H", 0.0, 0.8333, 0.2605], ["H", 1.0, 0.3333, 0.2605], ["O", 0.0139, 0.2092, 0.755], ["O", 0.6298, 0.1534, 0.6953], ["Al", 0.2707, 0.0253, 0.9333], ["Sc", 0.3138, 0.6664, 0.7732], ["Sc", 0.3206, 0.172, 0.7234], ["O", 0.6829, 0.0171, 0.7492], ["Sc", 0.6747, 0.5009, 0.6698], ["O", 0.9257, 0.6581, 0.9062], ["N", 0.313, 0.3242, 0.751], ["O", 0.1181, 0.4983, 0.9078], ["O", 0.3344, 0.3719, 0.9102], ["N", 0.0096, 0.3485, 0.6934], ["Al", 0.0603, 0.4809, 0.8096], ["Sc", 0.7421, 0.6478, 0.9327], ["O", 0.8375, 0.0105, 0.693], ["O", 0.4777, 0.3609, 0.8028], ["Sc", 0.1767, 0.2046, 0.8923], ["O", 0.1765, 0.1796, 0.6927], ["Sc", 0.155, 0.5056, 0.6677], ["O", 0.1577, 0.668, 0.7997], ["Sc", 0.9989, 0.36, 0.8752], ["O", 0.4914, 0.3155, 0.6927], ["O", 0.6753, 0.042, 0.9011], ["O", 0.0308, 0.5152, 0.8469], ["Sc", 0.825, 0.0293, 0.9229], ["O", 0.8541, 0.1759, 0.8516], ["Sc", 0.9979, 0.1817, 0.6707], ["O", 0.8299, 0.1823, 0.6478], ["O", 0.5007, 0.5064, 0.6464], ["O", 0.1371, 0.0148, 0.9098], ["Sc", 0.6621, 0.0108, 0.6724], ["O", 0.1764, 0.3606, 0.8651], ["Al", 0.7088, 0.1573, 0.8704], ["Sc", 0.0416, 0.6518, 0.9381], ["N", 0.2195, 0.8468, 0.9501], ["O", 0.6619, 0.6643, 0.6912], ["O", 0.3322, 0.8361, 0.7497], ["O", 0.5601, 0.5315, 0.9594], ["Sc", 0.122, 0.9882, 0.8275], ["O", 0.3223, 0.6544, 0.9622], ["O", 0.836, 0.1672, 0.956], ["Sc", 0.3052, 0.3701, 0.8333], ["O", 0.0089, 0.8379, 0.6887], ["O", 0.6752, 0.8686, 0.8512], ["O", 0.3206, 0.4937, 0.6909], ["O", 0.1217, 0.8557, 0.8581], ["Al", 0.4879, 0.0084, 0.8148], ["Sc", 0.5054, 0.4959, 0.7695], ["O", 0.8791, 0.3852, 0.8003], ["N", 0.844, 0.665, 0.6481], ["O", 0.0139, 0.8408, 0.7967], ["O", 0.4416, 0.1414, 0.9121], ["O", 0.6619, 0.841, 0.6482], ["O", 0.8051, 0.8449, 0.7525], ["O", 0.4936, 0.8516, 0.6945], ["O", 0.6387, 0.357, 0.8486], ["O", 0.631, 0.3066, 0.959], ["Al", 0.384, 0.8097, 0.9436], ["O", 0.3294, 0.7109, 0.8592], ["O", 0.9816, 0.4911, 0.6454], ["O", 0.3176, 0.9936, 0.8073], ["O", 0.191, 0.171, 0.8032], ["Sc", 0.6767, 0.3702, 0.8062], ["O", 0.216, 0.0266, 0.7525], ["O", 0.3356, 0.6797, 0.6474], ["O", 0.1658, 0.5281, 0.7431], ["Sc", 0.0383, 0.3491, 0.9409], ["Sc", 0.4737, 0.3499, 0.9359], ["Sc", 0.463, 0.1919, 0.8685], ["Sc", 0.5108, 0.8663, 0.8738], ["O", 0.8273, 0.332, 0.7445], ["O", 0.6094, 0.1709, 0.7963], ["Sc", 0.1617, 0.0039, 0.6692], ["Sc", 0.6443, 0.6751, 0.8428], ["Sc", 0.4986, 0.9935, 0.7313], ["O", 0.8186, 0.4655, 0.6952], ["O", 0.2904, 0.1886, 0.8568], ["N", 0.525, 0.9773, 0.9575], ["N", 0.1951, 0.4299, 0.8013], ["O", 0.0011, 0.0101, 0.6462], ["O", 0.4896, 0.1719, 0.7445], ["O", 0.3435, 0.1709, 0.6458], ["O", 0.1287, 0.6631, 0.688], ["O", 0.1596, 0.3121, 0.9623], ["O", 0.4938, 0.0084, 0.6472], ["Sc", 0.3402, 0.3421, 0.6675], ["O", 0.9906, 0.6784, 0.7491], ["Sc", 0.319, 0.5471, 0.8905], ["Sc", 0.6441, 0.8418, 0.7814], ["O", 0.4282, 0.756, 0.9103], ["Sc", 0.8037, 0.2009, 0.7791], ["Al", 0.0078, 0.6965, 0.667], ["O", 0.8079, 0.0313, 0.8006], ["Sc", 0.6694, 0.3374, 0.7285], ["N", 0.6654, 0.3216, 0.6486], ["Al", 0.8351, 0.3474, 0.6673], ["Sc", 0.8479, 0.7114, 0.7718], ["Sc", 0.6274, 0.1542, 0.9355], ["Al", 0.1633, 0.2782, 0.7788], ["O", 0.8134, 0.8443, 0.9161], ["O", 0.3229, 0.1628, 0.9592], ["O", 0.4866, 0.86, 0.7998], ["O", 0.991, 0.1981, 0.9071], ["Sc", 0.9927, 0.5199, 0.7268], ["O", 0.6818, 0.4835, 0.7609], ["O", 0.4842, 0.6628, 0.7615], ["Sc", 0.3234, 0.8369, 0.673], ["O", 0.9709, 0.9924, 0.8524], ["Sc", 0.7773, 0.4946, 0.8794], ["Sc", 0.1748, 0.3745, 0.724], ["Sc", 0.1735, 0.7202, 0.8433], ["Al", 0.5052, 0.1729, 0.6689], ["Sc", 0.3569, 0.1652, 0.7829], ["O", 0.8856, 0.6744, 0.9614], ["O", 0.6746, 0.6785, 0.7997], ["Sc", 0.8636, 0.0265, 0.7366], ["O", 0.6372, 0.4716, 0.9082], ["N", 0.5298, 0.0527, 0.854], ["Sc", 0.5006, 0.6732, 0.6756], ["O", 0.1626, 0.8343, 0.6454], ["O", 0.8035, 0.6728, 0.86], ["O", 0.3417, 0.0217, 0.6911], ["O", 0.451, 0.5407, 0.8558], ["O", 0.9905, 0.4832, 0.9617], ["Al", 0.8354, 0.0178, 0.838], ["Sc", 0.1617, 0.8366, 0.7695], ["Sc", 0.9662, 0.8437, 0.8843], ["O", 0.7946, 0.3181, 0.8903], ["O", 0.1669, 0.3356, 0.6447], ["Sc", 0.8312, 0.8256, 0.6724]]}, "structure_after_r2scan": {"lattice_angstrom": [[9.567, 5.524, 0.0], [-9.567, 5.524, 0.0], [0.0, 0.0, 46.258]], "sites_fractional": [["Ga", 0.9917, 0.4994, 0.6054], ["Ga", 0.1628, 0.8349, 0.605], ["Ga", 0.997, 0.0018, 0.6061], ["Ga", 0.1643, 0.3348, 0.605], ["Ga", 0.3319, 0.6705, 0.607], ["Ga", 0.3342, 0.17, 0.6057], ["Ga", 0.4999, 0.5036, 0.6062], ["Ga", 0.6634, 0.8352, 0.6078], ["Ga", 0.4975, 0.0036, 0.607], ["Ga", 0.6642, 0.334, 0.609], ["Ga", 0.8321, 0.6663, 0.6083], ["Ga", 0.8284, 0.17, 0.6068], ["N", 0.1633, 0.6666, 0.593], ["N", 0.3312, 0.0014, 0.5925], ["N", 0.1656, 0.1681, 0.5925], ["N", 0.3323, 0.5039, 0.5929], ["N", 0.4979, 0.8362, 0.5934], ["N", 0.4994, 0.3368, 0.5927], ["N", 0.6663, 0.6708, 0.5934], ["N", 0.8297, 0.0027, 0.5936], ["N", 0.6632, 0.1673, 0.5926], ["N", 0.8278, 0.4998, 0.5921], ["N", 0.9968, 0.8354, 0.5924], ["N", 0.9965, 0.3337, 0.5925], ["Ga", 0.1663, 0.6663, 0.5505], ["Ga", 0.3336, 0.0003, 0.5503], ["Ga", 0.1667, 0.1665, 0.5503], ["Ga", 0.3338, 0.5009, 0.5505], ["Ga", 0.5002, 0.834, 0.5509], ["Ga", 0.5009, 0.3341, 0.5507], ["Ga", 0.6673, 0.6675, 0.551], ["Ga", 0.8325, 0.0003, 0.5509], ["Ga", 0.6663, 0.1672, 0.5507], ["Ga", 0.8318, 0.4998, 0.5506], ["Ga", 0.9989, 0.833, 0.5505], ["Ga", 0.9991, 0.3331, 0.5503], ["N", 0.0, 0.5, 0.5366], ["N", 0.1667, 0.8333, 0.5366], ["N", 0.0, 0.0, 0.5366], ["N", 0.1667, 0.3333, 0.5366], ["N", 0.3333, 0.6667, 0.5366], ["N", 0.3333, 0.1667, 0.5366], ["N", 0.5, 0.5, 0.5366], ["N", 0.6667, 0.8333, 0.5366], ["N", 0.5, 0.0, 0.5366], ["N", 0.6667, 0.3333, 0.5366], ["N", 0.8333, 0.6667, 0.5366], ["N", 0.8333, 0.1667, 0.5366], ["Ga", 0.0, 0.5, 0.4943], ["Ga", 0.1667, 0.8333, 0.4943], ["Ga", 0.0, 0.0, 0.4943], ["Ga", 0.1667, 0.3333, 0.4943], ["Ga", 0.3333, 0.6667, 0.4943], ["Ga", 0.3333, 0.1667, 0.4943], ["Ga", 0.5, 0.5, 0.4943], ["Ga", 0.6667, 0.8333, 0.4943], ["Ga", 0.5, 0.0, 0.4943], ["Ga", 0.6667, 0.3333, 0.4943], ["Ga", 0.8333, 0.6667, 0.4943], ["Ga", 0.8333, 0.1667, 0.4943], ["N", 0.1667, 0.6667, 0.4804], ["N", 0.3333, 1.0, 0.4804], ["N", 0.1667, 0.1667, 0.4804], ["N", 0.3333, 0.5, 0.4804], ["N", 0.5, 0.8333, 0.4804], ["N", 0.5, 0.3333, 0.4804], ["N", 0.6667, 0.6667, 0.4804], ["N", 0.8333, 1.0, 0.4804], ["N", 0.6667, 0.1667, 0.4804], ["N", 0.8333, 0.5, 0.4804], ["N", 0.0, 0.8333, 0.4804], ["N", 1.0, 0.3333, 0.4804], ["Ga", 0.1667, 0.6667, 0.4381], ["Ga", 0.3333, 1.0, 0.4381], ["Ga", 0.1667, 0.1667, 0.4381], ["Ga", 0.3333, 0.5, 0.4381], ["Ga", 0.5, 0.8333, 0.4381], ["Ga", 0.5, 0.3333, 0.4381], ["Ga", 0.6667, 0.6667, 0.4381], ["Ga", 0.8333, 1.0, 0.4381], ["Ga", 0.6667, 0.1667, 0.4381], ["Ga", 0.8333, 0.5, 0.4381], ["Ga", 0.0, 0.8333, 0.4381], ["Ga", 1.0, 0.3333, 0.4381], ["N", 0.0, 0.5, 0.4243], ["N", 0.1667, 0.8333, 0.4243], ["N", 0.0, 0.0, 0.4243], ["N", 0.1667, 0.3333, 0.4243], ["N", 0.3333, 0.6667, 0.4243], ["N", 0.3333, 0.1667, 0.4243], ["N", 0.5, 0.5, 0.4243], ["N", 0.6667, 0.8333, 0.4243], ["N", 0.5, 0.0, 0.4243], ["N", 0.6667, 0.3333, 0.4243], ["N", 0.8333, 0.6667, 0.4243], ["N", 0.8333, 0.1667, 0.4243], ["Ga", 0.0, 0.5, 0.382], ["Ga", 0.1667, 0.8333, 0.382], ["Ga", 0.0, 0.0, 0.382], ["Ga", 0.1667, 0.3333, 0.382], ["Ga", 0.3333, 0.6667, 0.382], ["Ga", 0.3333, 0.1667, 0.382], ["Ga", 0.5, 0.5, 0.382], ["Ga", 0.6667, 0.8333, 0.382], ["Ga", 0.5, 0.0, 0.382], ["Ga", 0.6667, 0.3333, 0.382], ["Ga", 0.8333, 0.6667, 0.382], ["Ga", 0.8333, 0.1667, 0.382], ["N", 0.1667, 0.6667, 0.3681], ["N", 0.3333, 1.0, 0.3681], ["N", 0.1667, 0.1667, 0.3681], ["N", 0.3333, 0.5, 0.3681], ["N", 0.5, 0.8333, 0.3681], ["N", 0.5, 0.3333, 0.3681], ["N", 0.6667, 0.6667, 0.3681], ["N", 0.8333, 1.0, 0.3681], ["N", 0.6667, 0.1667, 0.3681], ["N", 0.8333, 0.5, 0.3681], ["N", 0.0, 0.8333, 0.3681], ["N", 1.0, 0.3333, 0.3681], ["H", 0.3333, 1.0, 0.3461], ["H", 0.1667, 0.1667, 0.3461], ["H", 0.3333, 0.5, 0.3461], ["H", 0.5, 0.8333, 0.3461], ["H", 0.6667, 0.6667, 0.3461], ["H", 0.6667, 0.1667, 0.3461], ["H", 0.8333, 0.5, 0.3461], ["H", 0.0, 0.8333, 0.3461], ["H", 1.0, 0.3333, 0.3461], ["Ga", 0.9987, 0.4961, 0.0013], ["Ga", 0.1831, 0.835, 0.9934], ["Ga", 0.0061, 0.9993, 0.0066], ["Ga", 0.1708, 0.3322, 0.0006], ["Ga", 0.3303, 0.6585, 0.0007], ["Ga", 0.3353, 0.1634, 0.9989], ["Ga", 0.5068, 0.503, 0.9983], ["Ga", 0.6643, 0.8309, 0.0066], ["Ga", 0.5059, 0.9974, 0.9969], ["Ga", 0.6631, 0.3291, 0.9979], ["Ga", 0.8436, 0.6644, 0.9998], ["Ga", 0.8345, 0.1686, 0.9973], ["N", 0.1653, 0.667, 0.0135], ["N", 0.3388, 0.9983, 0.0124], ["N", 0.1707, 0.1649, 0.0149], ["N", 0.3394, 0.4972, 0.0142], ["N", 0.4989, 0.8294, 0.0151], ["N", 0.4992, 0.3329, 0.0132], ["N", 0.676, 0.6692, 0.0136], ["N", 0.8359, 0.0002, 0.0124], ["N", 0.6697, 0.165, 0.0129], ["N", 0.8294, 0.4938, 0.0141], ["N", 0.0116, 0.8344, 0.0124], ["N", 0.0001, 0.3289, 0.0142], ["Ga", 0.1662, 0.6678, 0.0554], ["Ga", 0.3336, 0.999, 0.0546], ["Ga", 0.1698, 0.1687, 0.0569], ["Ga", 0.3347, 0.5, 0.0559], ["Ga", 0.4976, 0.8335, 0.0568], ["Ga", 0.5001, 0.3331, 0.0552], ["Ga", 0.6673, 0.6647, 0.0564], ["Ga", 0.8337, 0.0022, 0.057], ["Ga", 0.6665, 0.1667, 0.0549], ["Ga", 0.832, 0.4977, 0.0558], ["Ga", 0.0028, 0.8315, 0.0557], ["Ga", 0.9997, 0.3329, 0.0559], ["N", 0.0, 0.5, 0.07], ["N", 0.1667, 0.8333, 0.07], ["N", 0.0, 0.0, 0.07], ["N", 0.1667, 0.3333, 0.07], ["N", 0.3333, 0.6667, 0.07], ["N", 0.3333, 0.1667, 0.07], ["N", 0.5, 0.5, 0.07], ["N", 0.6667, 0.8333, 0.07], ["N", 0.5, 0.0, 0.07], ["N", 0.6667, 0.3333, 0.07], ["N", 0.8333, 0.6667, 0.07], ["N", 0.8333, 0.1667, 0.07], ["Ga", 0.0, 0.5, 0.1123], ["Ga", 0.1667, 0.8333, 0.1123], ["Ga", 0.0, 0.0, 0.1123], ["Ga", 0.1667, 0.3333, 0.1123], ["Ga", 0.3333, 0.6667, 0.1123], ["Ga", 0.3333, 0.1667, 0.1123], ["Ga", 0.5, 0.5, 0.1123], ["Ga", 0.6667, 0.8333, 0.1123], ["Ga", 0.5, 0.0, 0.1123], ["Ga", 0.6667, 0.3333, 0.1123], ["Ga", 0.8333, 0.6667, 0.1123], ["Ga", 0.8333, 0.1667, 0.1123], ["N", 0.1667, 0.6667, 0.1261], ["N", 0.3333, 1.0, 0.1261], ["N", 0.1667, 0.1667, 0.1261], ["N", 0.3333, 0.5, 0.1261], ["N", 0.5, 0.8333, 0.1261], ["N", 0.5, 0.3333, 0.1261], ["N", 0.6667, 0.6667, 0.1261], ["N", 0.8333, 1.0, 0.1261], ["N", 0.6667, 0.1667, 0.1261], ["N", 0.8333, 0.5, 0.1261], ["N", 0.0, 0.8333, 0.1261], ["N", 1.0, 0.3333, 0.1261], ["Ga", 0.1667, 0.6667, 0.1684], ["Ga", 0.3333, 1.0, 0.1684], ["Ga", 0.1667, 0.1667, 0.1684], ["Ga", 0.3333, 0.5, 0.1684], ["Ga", 0.5, 0.8333, 0.1684], ["Ga", 0.5, 0.3333, 0.1684], ["Ga", 0.6667, 0.6667, 0.1684], ["Ga", 0.8333, 1.0, 0.1684], ["Ga", 0.6667, 0.1667, 0.1684], ["Ga", 0.8333, 0.5, 0.1684], ["Ga", 0.0, 0.8333, 0.1684], ["Ga", 1.0, 0.3333, 0.1684], ["N", 0.0, 0.5, 0.1823], ["N", 0.1667, 0.8333, 0.1823], ["N", 0.0, 0.0, 0.1823], ["N", 0.1667, 0.3333, 0.1823], ["N", 0.3333, 0.6667, 0.1823], ["N", 0.3333, 0.1667, 0.1823], ["N", 0.5, 0.5, 0.1823], ["N", 0.6667, 0.8333, 0.1823], ["N", 0.5, 0.0, 0.1823], ["N", 0.6667, 0.3333, 0.1823], ["N", 0.8333, 0.6667, 0.1823], ["N", 0.8333, 0.1667, 0.1823], ["Ga", 0.0, 0.5, 0.2246], ["Ga", 0.1667, 0.8333, 0.2246], ["Ga", 0.0, 0.0, 0.2246], ["Ga", 0.1667, 0.3333, 0.2246], ["Ga", 0.3333, 0.6667, 0.2246], ["Ga", 0.3333, 0.1667, 0.2246], ["Ga", 0.5, 0.5, 0.2246], ["Ga", 0.6667, 0.8333, 0.2246], ["Ga", 0.5, 0.0, 0.2246], ["Ga", 0.6667, 0.3333, 0.2246], ["Ga", 0.8333, 0.6667, 0.2246], ["Ga", 0.8333, 0.1667, 0.2246], ["N", 0.1667, 0.6667, 0.2384], ["N", 0.3333, 1.0, 0.2384], ["N", 0.1667, 0.1667, 0.2384], ["N", 0.3333, 0.5, 0.2384], ["N", 0.5, 0.8333, 0.2384], ["N", 0.5, 0.3333, 0.2384], ["N", 0.6667, 0.6667, 0.2384], ["N", 0.8333, 1.0, 0.2384], ["N", 0.6667, 0.1667, 0.2384], ["N", 0.8333, 0.5, 0.2384], ["N", 0.0, 0.8333, 0.2384], ["N", 1.0, 0.3333, 0.2384], ["H", 0.3333, 1.0, 0.2605], ["H", 0.1667, 0.1667, 0.2605], ["H", 0.3333, 0.5, 0.2605], ["H", 0.5, 0.8333, 0.2605], ["H", 0.6667, 0.6667, 0.2605], ["H", 0.6667, 0.1667, 0.2605], ["H", 0.8333, 0.5, 0.2605], ["H", 0.0, 0.8333, 0.2605], ["H", 1.0, 0.3333, 0.2605], ["O", 0.0029, 0.2049, 0.7553], ["O", 0.6214, 0.152, 0.696], ["Al", 0.2626, 0.0191, 0.9333], ["Sc", 0.303, 0.6623, 0.7736], ["Sc", 0.3115, 0.169, 0.7241], ["O", 0.6718, 0.0126, 0.7502], ["Sc", 0.6711, 0.5024, 0.6706], ["O", 0.9166, 0.65, 0.9065], ["N", 0.3026, 0.3198, 0.7517], ["O", 0.1042, 0.4927, 0.9085], ["O", 0.323, 0.3648, 0.9107], ["N", 0.0028, 0.3488, 0.6936], ["Al", 0.048, 0.4737, 0.8102], ["Sc", 0.7385, 0.64, 0.9326], ["O", 0.8312, 0.011, 0.6934], ["O", 0.4661, 0.3554, 0.8036], ["Sc", 0.1664, 0.1975, 0.8922], ["O", 0.1708, 0.1814, 0.6932], ["Sc", 0.1504, 0.5071, 0.6685], ["O", 0.1457, 0.6606, 0.8], ["Sc", 0.9868, 0.3519, 0.8756], ["O", 0.4861, 0.3155, 0.6932], ["O", 0.6633, 0.0327, 0.9013], ["O", 0.019, 0.5084, 0.8476], ["Sc", 0.8142, 0.0224, 0.9228], ["O", 0.8427, 0.167, 0.8525], ["Sc", 0.9927, 0.1824, 0.6711], ["O", 0.8251, 0.183, 0.6482], ["O", 0.4969, 0.5069, 0.6469], ["O", 0.128, 0.0088, 0.9104], ["Sc", 0.6569, 0.0125, 0.673], ["O", 0.1652, 0.3548, 0.8658], ["Al", 0.6972, 0.1487, 0.8709], ["Sc", 0.0387, 0.6418, 0.9368], ["N", 0.2149, 0.8402, 0.9501], ["O", 0.6572, 0.666, 0.6916], ["O", 0.3236, 0.8338, 0.7505], ["O", 0.5564, 0.5258, 0.9597], ["Sc", 0.1108, 0.9817, 0.8278], ["O", 0.3219, 0.6514, 0.9626], ["O", 0.8337, 0.1606, 0.9566], ["Sc", 0.2922, 0.3627, 0.8335], ["O", 0.0049, 0.8409, 0.6891], ["O", 0.6653, 0.859, 0.8517], ["O", 0.3153, 0.4945, 0.6916], ["O", 0.1101, 0.8483, 0.8585], ["Al", 0.4756, 0.0023, 0.8151], ["Sc", 0.4958, 0.4909, 0.7703], ["O", 0.8666, 0.3786, 0.8012], ["N", 0.8404, 0.6666, 0.6486], ["O", 0.0023, 0.8332, 0.7972], ["O", 0.4328, 0.1349, 0.9123], ["O", 0.6573, 0.8417, 0.6485], ["O", 0.7951, 0.8422, 0.7531], ["O", 0.4879, 0.8521, 0.6949], ["O", 0.63, 0.353, 0.8485], ["O", 0.6254, 0.2996, 0.9592], ["Al", 0.3782, 0.8051, 0.9437], ["O", 0.3164, 0.7027, 0.8596], ["O", 0.9776, 0.4914, 0.6456], ["O", 0.3057, 0.9881, 0.8079], ["O", 0.1795, 0.1647, 0.8036], ["Sc", 0.6658, 0.3642, 0.806], ["O", 0.206, 0.0223, 0.753], ["O", 0.3315, 0.6808, 0.6477], ["O", 0.1572, 0.5253, 0.7433], ["Sc", 0.0295, 0.3398, 0.9411], ["Sc", 0.4642, 0.3453, 0.9356], ["Sc", 0.4543, 0.1883, 0.8685], ["Sc", 0.4992, 0.8579, 0.8735], ["O", 0.8171, 0.3273, 0.7452], ["O", 0.5972, 0.1641, 0.7967], ["Sc", 0.1572, 0.0064, 0.6695], ["Sc", 0.6321, 0.6651, 0.8428], ["Sc", 0.4893, 0.9902, 0.732], ["O", 0.8123, 0.4635, 0.6957], ["O", 0.2799, 0.1821, 0.8571], ["N", 0.5219, 0.9717, 0.9576], ["N", 0.1806, 0.4204, 0.8024], ["O", 0.9964, 0.0111, 0.6463], ["O", 0.4795, 0.1686, 0.7453], ["O", 0.3396, 0.1729, 0.6462], ["O", 0.124, 0.665, 0.6883], ["O", 0.1552, 0.3083, 0.9626], ["O", 0.4893, 0.0095, 0.6476], ["Sc", 0.3361, 0.3439, 0.6685], ["O", 0.9801, 0.6734, 0.7495], ["Sc", 0.3076, 0.5418, 0.8902], ["Sc", 0.6329, 0.8371, 0.7818], ["O", 0.4172, 0.7495, 0.9104], ["Sc", 0.7931, 0.1955, 0.7798], ["Al", 0.005, 0.7007, 0.6675], ["O", 0.7962, 0.0247, 0.8014], ["Sc", 0.6598, 0.3326, 0.7289], ["N", 0.6611, 0.322, 0.6492], ["Al", 0.8318, 0.3489, 0.6675], ["Sc", 0.8367, 0.7064, 0.7719], ["Sc", 0.616, 0.148, 0.9346], ["Al", 0.1511, 0.2715, 0.7793], ["O", 0.8074, 0.8387, 0.9179], ["O", 0.3168, 0.1563, 0.9595], ["O", 0.4747, 0.8537, 0.8007], ["O", 0.9812, 0.1912, 0.9073], ["Sc", 0.982, 0.5151, 0.7274], ["O", 0.6714, 0.4769, 0.7619], ["O", 0.4728, 0.6569, 0.7626], ["Sc", 0.3184, 0.8383, 0.6733], ["O", 0.9604, 0.9862, 0.8533], ["Sc", 0.7686, 0.4877, 0.8793], ["Sc", 0.1681, 0.3723, 0.7247], ["Sc", 0.1622, 0.7137, 0.8433], ["Al", 0.4995, 0.1737, 0.6693], ["Sc", 0.3465, 0.16, 0.7834], ["O", 0.883, 0.6681, 0.9614], ["O", 0.6644, 0.6724, 0.7999], ["Sc", 0.8526, 0.0231, 0.7371], ["O", 0.6286, 0.4632, 0.9084], ["N", 0.5182, 0.0462, 0.8545], ["Sc", 0.4951, 0.6743, 0.6762], ["O", 0.1582, 0.8368, 0.6456], ["O", 0.7919, 0.6666, 0.8609], ["O", 0.3359, 0.0222, 0.6913], ["O", 0.439, 0.5336, 0.8564], ["O", 0.9865, 0.4772, 0.962], ["Al", 0.824, 0.0095, 0.8386], ["Sc", 0.1505, 0.8319, 0.7697], ["Sc", 0.9563, 0.837, 0.8845], ["O", 0.7794, 0.307, 0.8913], ["O", 0.1631, 0.3372, 0.6453], ["Sc", 0.8262, 0.8278, 0.6729]]}, "definitions": "The barrier for holes is the channel's valence edge less the insulator's, and that for electrons is the insulator's conduction edge less the channel's. By our own rule, the glass's valence edge passes over one filled level for every 20 anions, which in oxides usually puts it 0.2 to 0.7 eV under the highest, and with nitrogen can put it further. Its conduction edge passes over up to as many empty levels that are spread over fewer than ten atoms.", "run_times": ["r²SCAN and HSE06 on the channel's crystal (4 atoms): 11 s on 16 vCPUs (Intel Xeon).", "melt, quench and vibrations of the glass with PET-MAD, 6 runs (109 atoms): 1,763 to 2,890 s each on 4 vCPUs (AMD EPYC).", "r²SCAN relaxation of the glass in the DFT code, 6 runs (109 atoms): 125 to 266 s each on 16 vCPUs (AMD EPYC, Intel Xeon).", "levels of the glass in the DFT code, once with HSE06 and twice with dielectric-dependent PBE0, 6 runs (109 atoms): 244 to 456 s each on 16 vCPUs (AMD EPYC, Intel Xeon).", "melt and quench of the insulator on the channel with PET-MAD, 10 runs (298 atoms): 784 to 1,813 s each on 16 vCPUs (AMD EPYC, Intel Xeon).", "r²SCAN relaxation of the stack in the DFT code, 10 runs (388 atoms): 378 to 785 s each on 16 vCPUs (AMD EPYC, Intel Xeon)."]}